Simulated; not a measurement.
{"formula": "NiCu", "space_group": "P-6m2", "property": "magnetocrystalline anisotropy and orbital moments", "method": {"name": "r²SCAN with spin–orbit coupling, in the projected form, by second variation, summed by tetrahedra", "program": "dft", "known_error": "On 20 ferromagnetic metals in our tests, given their measured structures and orders, it had the measured easy direction for 16 and the anisotropy constant within a factor of two for 10, but another order can reverse its sign. r²SCAN has no unique form for spins that can tilt. On 60 random magnets with small cells, in the DFT code but with smearing, older PAW data and coarser k-meshes, the spin–orbit part in its multicollinear form, which we trust less, differed from the projected form's by a median of 21%, and had the other sign for 6. In the projected form, second variation came within 10% of self-consistent runs for 56 of the 58 of those that had both."}, "notes": ["The anisotropy is for 0 K, and includes the dipolar energy. We haven't tested the orbital moments against measurements."], "caution": "The crystal's structure or ground state is in some doubt; see the notes after the results.", "structure": {"cell": {"a": 2.474, "c": 4.112}, "sites": [["Ni", "1a", 0, 0, 0], ["Cu", "1d", "1/3", "2/3", 0.5]], "relaxed_in": "r²SCAN", "starting_structure": "a calculated one from the Alexandria database"}, "values": {"anisotropy_constant_MJ_per_m3": -0.09, "anisotropy_energy_meV_per_magnetic_atom": -0.012, "easy_plane_at_right_angles_to": "c", "direction_is_clear_of_the_k_point_error": true, "orbital_moments_μB": {"spins along c": {"Ni": 0.05}, "spins along a": {"Ni": 0.038}}}, "ground_state": {"method": "r²SCAN", "program": "dft", "energy_above_hull_meV_per_atom": 56, "magnetic_order": "antiferromagnetic", "kind_of_order_is_decided_in_this_method": false}, "notes_on_the_results": {"notes": ["In the calculated order, spins are parallel out to 2.47 Å, and opposed in all of the Ni–Ni pairs at 4.11 Å and in none at 4.29 Å. The real crystal's pattern can be another.", "Spin–orbit coupling is added to the collinear state by second variation. In r²SCAN the spin moments within atomic spheres are Ni ±0.47 μB.", "The spins lie in the plane at right angles to c. Along c they cost 0.0122 meV per magnetic atom more, so K = −0.090 MJ/m³, to within about 0.025 from the k-points and how they are summed.", "In meV per magnetic atom, the energy along a less that along c is made of −0.0075 from spin–orbit coupling in second variation with smearing, +0.0008 from removing the smearing and −0.0056 from the dipolar fields between the atoms (without a sample's shape). Half the change in each element's spin–orbit energy is Ni −0.0083, Cu −0.0013. That splits what two elements cause together equally between them, and would add up to the first part if second order were exact.", "Orbital moments are means over a site's atoms, projected on orthogonalised (Löwdin) atomic orbitals, in second variation, and positive where parallel to the atom's spin.", "The dipolar part is summed over the spin density of the run without spin–orbit coupling. It leaves out each atom's field on itself, taking an atom to be all the points that lie nearest to it. With touching spheres as the atoms, it would be −0.0055 meV per magnetic atom, in place of −0.0056.", "In its projected form, r²SCAN sees the spin density only along the direction that is being tested, so a tilt of the spins away from that direction has no exchange field.", "The finest k-mesh has 30,375 points. The directions' energies are summed on it by tetrahedra, which have no smearing but converge more slowly with the k-mesh. The density, the spin and orbital moments and the elements' shares have a Gaussian smearing of 0.1 eV. The PAW data and the cutoff, of 528 eV, are the defaults of the DFT code.", "The remaining notes are on the crystal's structure and ground state.", "Another structure of this formula, one from the Materials Project in space group R-3m, lies 17 meV per atom below the crystal.", "The magnetic order is undecided, since the lowest states are too close to rank with confidence. DFT often gives a metal weak moments that the real one lacks, so this one's may not be real."]}, "run_times": {"this_property": ["r²SCAN single point (4 atoms, 1,125 k-points, spin-polarised): 11 s on 4 vCPUs (Intel Xeon).", "NumPy and SciPy, dipolar sum over the spin density: 1 s on 4 vCPUs (Intel Xeon).", "r²SCAN single point with force-theorem magnetic anisotropy, continued from the converged state, 2 runs (4 atoms, 1,125 k-points, spin-polarised): 98 s (9,000-point k-mesh for the non-self-consistent bands) and 3.3 min (30,375-point k-mesh for the non-self-consistent bands) on 4 vCPUs (Intel Xeon).", "Together these used 20 vCPU-minutes."]}}